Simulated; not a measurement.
{"material": "amorphous SiO₂/largely crystalline HfO₂ with an oxide layer of 75% Ca and 25% Sn", "family": "dipole layers between amorphous silica and largely crystalline hafnia", "design": {"dopant": "Sn", "codopant": "Ca", "share": 75}, "added_cations_1e14_per_cm2": {"Ca": 5.44, "Sn": 1.81}, "method": "Learned potentials made this structure. NEP89 quenched the two films, and PET-MAD relaxed them, and then, with every mass set to 25 u, melted the middle of the stack at 5000 K, held it at 3200 K for 4.5 ps, cooled it to 1400 K in 9 ps and then to 100 K, and relaxed it. r²SCAN at 500 eV (PAW, Γ point, dipole correction) then relaxed it for up to 12 steps, towards 0.12 eV/Å. Atoms tagged 0 stayed where the potentials put them, and those tagged 2 moved as one body. The undoped stacks' and crystalline oxides' values were calculated beforehand in the DFT code, with the same PAW files. A threshold shift is the vacuum step of a blank, which is the same stack with a layer of HfO₂, less this stack's.", "check_against_measurements": "This method missed its check: for six elements, differences between mean shifts were 0.32 V off, where 0.25 was allowed and predicting no change gives 0.44. That supports a large change's direction, and not its size. The other quantities are unchecked. No measured shift was compared for Ca. No measured shift was compared for Sn.", "limits": "There is no silicon channel, gate metal or fixed charge, and the layer was put at the interface by hand. The potentials have no explicit long-range electrostatics. PET-MAD's energies favour large dipoles more than r²SCAN's do, so it probably exaggerates differences between layers. The slab's free faces can set its gap. The melt's height is fixed by an assumed volume for each oxide, which the added thickness mostly repeats.", "note": "This is one small glass. Its step scatters from glass to glass by 0.6 to 1.2 V, depending on the layer, so only the mean of many is a prediction. A state's shares are as the DFT code divides it among the atoms, and another division would give other shares.", "zero_of_the_shifts": "The blank only adds HfO₂ to HfO₂, which should shift nothing, yet its vacuum step lies 0.26 ± 0.05 V from that of the stack with no layer, for an unknown cause. So the zero of these shifts is unsure by about that much, and those from the blank were mostly more negative than the measured ones.", "threshold_shift_of_all_cells_V": {"mean": -0.666, "standard_error": 0.08, "cells": 123, "mean_from_the_stack_with_no_layer": -0.394}, "r2SCAN": {"vacuum_step_hafnia_less_silica_eV": -1.47, "slab_gap_eV": 4.152, "highest_filled_state_shares": {"Si": 0.02, "O": 0.95, "Hf": 0.01, "Ca": 0.02, "Sn": 0.0}, "lowest_empty_state_shares": {"Si": 0.08, "O": 0.62, "Hf": 0.02, "Ca": 0.05, "Sn": 0.23}, "threshold_shift_V": -0.932, "largest_force_left_eV_per_angstrom": 0.106, "dopants": {"Ca": {"effective_coordination_number": 5.0, "oxygen_bond_angstrom": 2.365, "share_of_its_oxygens_on_Si": 0.86, "share_of_its_oxygens_on_Hf": 0.36}, "Sn": {"effective_coordination_number": 5.28, "oxygen_bond_angstrom": 2.021, "share_of_its_oxygens_on_Si": 0.64, "share_of_its_oxygens_on_Hf": 0.36}}, "Si_O_Si_bridges": 37, "oxygens_on_one_Si": 22, "O_O_bonds": 0}, "structure_from_the_learned_potentials": {"cell_angstrom": [10.5, 10.5, 29.0], "elements": "Si O O O O O Si Si Si O O Si O O O O Si O Si O O Si Si O O O Si O O Si O O Si Si O Si O Si O O Si Si Si O O O O O Si O O O O O O O O O Si O O O Si O Si O Si O O O Si O Hf Hf Hf O O O O O O O O O O O O Hf Hf Hf O O Hf Hf Hf O Hf Hf O Hf Hf O O O O O Hf O O O Hf Hf O Hf O O O Hf O Hf O O O O O O O O Hf O O O O O O Hf Hf Hf O Hf O O O O O Ca Ca O O O Sn Ca Ca O Ca O O Sn O O Ca O", "tags": "111000101110100101011000000101000111100011001001010100101011011010010101222211222112211111121122212121211122111121112212211112222212212122211122111111111111111111", "positions_angstrom": [[9.279, 4.391, 11.104], [9.009, 5.512, 9.985], [2.257, 6.872, 16.189], [1.648, 9.165, 5.726], [3.771, 7.743, 5.348], [7.476, 1.032, 5.989], [3.084, 7.602, 11.473], [8.667, 5.42, 8.403], [2.904, 3.182, 15.512], [9.918, 0.304, 15.625], [3.419, 1.295, 12.351], [5.131, 8.196, 6.135], [0.339, 8.35, 15.198], [7.151, 5.95, 8.283], [3.136, 3.356, 7.292], [8.585, 4.695, 12.539], [9.757, 3.975, 6.38], [6.909, 2.624, 13.031], [4.71, 3.02, 7.264], [2.806, 9.221, 11.624], [1.864, 4.495, 9.341], [0.182, 9.459, 6.342], [2.316, 7.725, 6.045], [6.136, 0.165, 8.012], [9.752, 8.157, 6.005], [8.655, 4.036, 7.569], [6.038, 0.501, 6.452], [5.217, 9.976, 12.535], [9.465, 2.635, 5.575], [1.776, 4.999, 10.896], [4.958, 1.707, 6.326], [1.26, 6.576, 5.626], [10.224, 6.617, 6.19], [7.325, 4.196, 13.437], [3.991, 7.064, 12.67], [3.945, 10.43, 11.626], [1.789, 6.611, 11.15], [5.891, 5.716, 7.294], [1.317, 1.88, 8.593], [0.708, 3.971, 7.097], [5.464, 1.118, 9.272], [7.061, 3.864, 16.372], [0.189, 0.71, 8.752], [9.818, 6.382, 7.762], [9.889, 1.628, 12.447], [0.458, 9.828, 7.918], [9.933, 0.17, 5.627], [4.256, 0.284, 9.998], [9.016, 1.282, 6.343], [8.285, 4.073, 17.493], [6.062, 6.858, 6.12], [0.188, 0.27, 10.335], [9.345, 1.273, 7.963], [4.539, 5.926, 8.185], [3.87, 7.553, 10.034], [2.402, 7.455, 7.655], [1.145, 10.138, 17.86], [9.585, 5.311, 5.452], [9.96, 9.561, 14.576], [0.43, 7.623, 17.855], [4.741, 8.423, 7.706], [6.04, 5.081, 13.159], [0.68, 7.22, 16.264], [5.104, 2.772, 8.808], [10.011, 0.104, 11.831], [5.697, 9.625, 5.629], [1.774, 3.389, 8.162], [8.699, 3.045, 10.457], [5.662, 4.224, 6.694], [1.45, 3.34, 14.787], [3.788, 7.325, 8.462], [6.324, 1.536, 10.554], [4.416, 4.462, 23.212], [7.916, 9.714, 23.23], [6.166, 1.797, 22.115], [7.916, 0.682, 21.837], [5.999, 5.06, 16.602], [10.159, 5.937, 16.276], [6.168, 8.42, 23.599], [4.417, 3.209, 21.627], [7.92, 8.463, 21.644], [8.437, 10.23, 11.566], [9.483, 4.47, 19.692], [6.164, 5.609, 23.644], [6.163, 0.363, 23.651], [2.958, 1.629, 16.109], [4.541, 2.05, 18.089], [4.379, 8.769, 19.389], [6.086, 0.786, 17.724], [5.959, 6.023, 18.417], [3.157, 4.397, 16.568], [4.416, 0.681, 21.83], [9.614, 5.962, 18.357], [4.648, 3.261, 19.603], [4.415, 9.716, 23.227], [0.916, 0.683, 21.83], [0.916, 4.463, 23.217], [0.708, 3.266, 19.499], [4.418, 8.461, 21.643], [9.753, 0.41, 17.695], [7.914, 4.461, 23.215], [6.143, 10.293, 15.949], [2.666, 0.366, 23.648], [6.232, 1.955, 20.015], [6.276, 9.758, 19.206], [6.432, 4.396, 19.49], [2.668, 7.052, 22.124], [9.662, 3.17, 23.59], [9.713, 1.983, 20.058], [6.02, 7.472, 14.96], [7.999, 3.024, 19.467], [1.013, 8.827, 19.504], [9.669, 8.422, 23.6], [7.972, 8.611, 19.416], [9.613, 7.239, 19.972], [1.084, 5.034, 18.518], [7.916, 5.937, 21.832], [9.665, 1.8, 22.119], [7.778, 6.969, 17.996], [9.667, 7.053, 22.125], [2.668, 5.61, 23.645], [4.093, 5.071, 19.067], [2.712, 9.952, 19.816], [6.136, 7.345, 20.008], [2.6, 2.333, 19.765], [2.667, 3.17, 23.582], [0.911, 3.21, 21.633], [9.667, 0.365, 23.652], [2.666, 1.799, 22.113], [7.915, 3.21, 21.63], [0.475, 2.23, 17.771], [9.666, 5.61, 23.645], [0.918, 5.934, 21.831], [9.674, 9.805, 19.534], [0.916, 8.46, 21.643], [7.207, 8.667, 15.876], [0.916, 9.716, 23.226], [6.167, 7.052, 22.123], [6.165, 3.168, 23.584], [2.74, 0.908, 18.038], [4.484, 7.319, 17.881], [8.332, 9.372, 17.466], [4.417, 5.935, 21.826], [2.666, 8.422, 23.597], [2.576, 7.354, 19.699], [4.44, 5.804, 14.736], [4.748, 3.315, 12.082], [6.421, 2.404, 16.321], [8.026, 1.447, 18.141], [4.068, 3.268, 14.358], [2.77, 5.99, 17.93], [10.158, 3.635, 15.927], [1.534, 2.572, 12.718], [8.432, 8.995, 14.378], [4.874, 1.064, 14.459], [0.133, 9.761, 13.071], [4.216, 10.091, 17.803], [7.93, 1.658, 11.613], [0.362, 4.358, 11.458], [2.847, 4.209, 11.75], [6.065, 7.901, 12.771], [7.915, 4.123, 14.965]]}, "structure_after_r2SCAN": {"cell_angstrom": [10.5, 10.5, 29.0], "elements": "Si O O O O O Si Si Si O O Si O O O O Si O Si O O Si Si O O O Si O O Si O O Si Si O Si O Si O O Si Si Si O O O O O Si O O O O O O O O O Si O O O Si O Si O Si O O O Si O Hf Hf Hf O O O O O O O O O O O O Hf Hf Hf O O Hf Hf Hf O Hf Hf O Hf Hf O O O O O Hf O O O Hf Hf O Hf O O O Hf O Hf O O O O O O O O Hf O O O O O O Hf Hf Hf O Hf O O O O O Ca Ca O O O Sn Ca Ca O Ca O O Sn O O Ca O", "tags": "111000101110100101011000000101000111100011001001010100101011011010010101222211222112211111121122212121211122111121112212211112222212212122211122111111111111111111", "positions_angstrom": [[9.309, 4.28, 11.033], [9.026, 5.441, 9.969], [2.291, 6.49, 15.931], [1.648, 9.165, 5.726], [3.771, 7.743, 5.348], [7.476, 1.032, 5.989], [3.006, 7.574, 11.441], [8.667, 5.42, 8.403], [2.922, 2.884, 15.29], [9.934, -0.055, 15.423], [3.45, 1.207, 12.208], [5.131, 8.196, 6.135], [0.385, 7.987, 14.933], [7.151, 5.95, 8.283], [3.136, 3.356, 7.292], [8.566, 4.574, 12.428], [9.757, 3.975, 6.38], [6.882, 2.503, 12.895], [4.71, 3.02, 7.264], [2.722, 9.189, 11.517], [1.877, 4.492, 9.329], [0.182, 9.459, 6.342], [2.316, 7.725, 6.045], [6.136, 0.165, 8.012], [9.752, 8.157, 6.005], [8.655, 4.036, 7.569], [6.038, 0.501, 6.452], [5.203, 9.813, 12.329], [9.465, 2.635, 5.575], [1.778, 4.961, 10.889], [4.958, 1.707, 6.326], [1.26, 6.576, 5.626], [10.224, 6.617, 6.19], [7.276, 4.082, 13.268], [3.875, 7.021, 12.65], [3.923, 10.336, 11.487], [1.731, 6.57, 11.108], [5.891, 5.716, 7.294], [1.317, 1.88, 8.593], [0.708, 3.971, 7.097], [5.436, 1.097, 9.231], [7.038, 3.548, 16.128], [0.189, 0.71, 8.752], [9.818, 6.382, 7.762], [9.838, 1.452, 12.467], [0.458, 9.828, 7.918], [9.933, 0.17, 5.627], [4.206, 0.245, 9.871], [9.016, 1.282, 6.343], [8.274, 3.744, 17.235], [6.062, 6.858, 6.12], [0.224, 0.268, 10.324], [9.345, 1.273, 7.963], [4.539, 5.926, 8.185], [3.864, 7.506, 10.038], [2.402, 7.455, 7.655], [1.181, 9.806, 17.612], [9.585, 5.311, 5.452], [9.964, 9.203, 14.382], [0.44, 7.266, 17.567], [4.741, 8.423, 7.706], [6.0, 4.957, 12.926], [0.714, 6.839, 15.989], [5.104, 2.772, 8.808], [9.98, -0.037, 11.761], [5.697, 9.625, 5.629], [1.774, 3.389, 8.162], [8.792, 2.914, 10.372], [5.662, 4.224, 6.694], [1.481, 3.059, 14.549], [3.788, 7.325, 8.462], [6.301, 1.475, 10.512], [4.452, 4.057, 22.907], [7.952, 9.31, 22.925], [6.202, 1.393, 21.81], [7.952, 0.278, 21.533], [5.937, 4.702, 16.361], [10.206, 5.548, 15.997], [6.203, 8.015, 23.294], [4.453, 2.804, 21.322], [7.956, 8.059, 21.34], [8.423, 10.132, 11.397], [9.512, 4.087, 19.406], [6.2, 5.205, 23.34], [6.198, -0.041, 23.346], [2.988, 1.309, 15.823], [4.599, 1.687, 17.774], [4.42, 8.408, 19.108], [6.141, 0.413, 17.467], [5.976, 5.658, 18.159], [3.124, 4.01, 16.439], [4.452, 0.277, 21.525], [9.621, 5.572, 18.059], [4.67, 2.887, 19.297], [4.451, 9.312, 22.922], [0.951, 0.278, 21.526], [0.952, 4.059, 22.912], [0.744, 2.904, 19.193], [4.454, 8.057, 21.338], [9.788, 0.078, 17.496], [7.95, 4.057, 22.91], [6.213, 9.927, 15.709], [2.702, -0.039, 23.343], [6.258, 1.574, 19.712], [6.306, 9.387, 18.954], [6.448, 4.015, 19.2], [2.703, 6.647, 21.819], [9.698, 2.765, 23.286], [9.758, 1.59, 19.738], [5.992, 7.166, 14.754], [8.026, 2.664, 19.181], [1.056, 8.465, 19.221], [9.705, 8.018, 23.296], [8.014, 8.234, 19.141], [9.607, 6.839, 19.666], [1.1, 4.715, 18.307], [7.952, 5.533, 21.527], [9.701, 1.396, 21.814], [7.78, 6.642, 17.642], [9.703, 6.648, 21.82], [2.704, 5.206, 23.34], [4.125, 4.726, 18.847], [2.76, 9.566, 19.547], [6.193, 6.968, 19.721], [2.633, 1.943, 19.444], [2.703, 2.766, 23.278], [0.947, 2.805, 21.328], [9.703, -0.039, 23.347], [2.702, 1.394, 21.808], [7.951, 2.806, 21.325], [0.474, 1.923, 17.454], [9.702, 5.206, 23.34], [0.953, 5.53, 21.526], [9.722, 9.421, 19.295], [0.952, 8.056, 21.338], [7.236, 8.26, 15.693], [0.952, 9.312, 22.921], [6.202, 6.648, 21.818], [6.201, 2.763, 23.279], [2.798, 0.548, 17.725], [4.504, 6.954, 17.613], [8.362, 9.06, 17.246], [4.453, 5.53, 21.522], [2.702, 8.018, 23.292], [2.594, 6.975, 19.413], [4.339, 5.591, 14.546], [4.746, 3.182, 11.91], [6.469, 2.062, 16.017], [8.055, 1.116, 17.853], [4.122, 3.073, 14.196], [2.79, 5.626, 17.702], [10.123, 3.22, 15.603], [1.544, 2.389, 12.481], [8.454, 8.596, 14.187], [5.004, 0.887, 14.281], [0.102, 9.498, 12.885], [4.258, 9.722, 17.525], [7.944, 1.557, 11.514], [0.379, 4.262, 11.418], [2.861, 4.17, 11.723], [5.996, 7.694, 12.6], [7.884, 3.958, 14.77]]}, "run_times": ["melt and quench of 2 cells with the learned potential PET-MAD, 64 runs (162 atoms): 1,901 to 6,134 s each on 4 vCPUs (AMD EPYC, Intel Xeon).", "r²SCAN relaxation, 128 runs (162 atoms): 123 to 1,045 s each on 16 vCPUs (AMD EPYC, Intel Xeon).", "HSE06 single point, 4 runs (162 atoms): 644 to 1,051 s each on 16 vCPUs (Intel Xeon)."]}